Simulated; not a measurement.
{"formula": "SrV0.25Ru0.75O3", "space_group": "Pm-3m", "property": "random alloy", "of": {"alloy": "SrV1-xRuxO3", "x": 0.75}, "method": {"name": "r²SCAN+U (U = 1 eV on V) on a special quasirandom cell of 80 atoms, at 0 K and without the entropy of mixing", "program": "The DFT code, and icet 4.0 for the arrangement", "known_error": "We have no test on such alloys, and in our tests on eight alloys of two metals, the mixing energy missed the measured or fitted one by 17 meV per atom on average, and by 48 in Cu–Au."}, "notes": ["In our tests two codes' mixing energies differed by up to 1.3 meV per atom, which here would be 0.03 eV in the interaction parameter.", "r²SCAN+U can choose the wrong magnetic order for an end member, or give one to a crystal that really has none.", "Spin–orbit coupling is left out, though it is strong on Ru, and can change or remove the moments, and with them the order and any gap.", "The cell holds only 4 V atoms, so it is a rough stand-in for a random alloy.", "The distances are means over each shared site's 6 nearest atoms.", "The formation energy is relative to fcc Sr (ferromagnetic in r²SCAN, unlike the real metal; the moments lower that metal by about 8 meV per Sr atom), hcp Ru, V's fitted energy and O₂'s fitted energy."], "caution": "Some of these results are doubtful; see the notes after them.", "structure": {"cell": {"a": 3.912}, "sites": [["Sr", "1a", 0, 0, 0], [{"V": 0.25, "Ru": 0.75}, "1b", 0.5, 0.5, 0.5], ["O", "3c", 0, 0.5, 0.5]], "relaxed_in": "r²SCAN+U", "starting_structure": "one between the relaxed SrVO3 and SrRuO3, both begun in the structure of SrVO3, which is a measured one from the Crystallography Open Database"}, "values": {"mixing_energy_meV_per_atom": -18.4, "interaction_parameter_eV_per_shared_site": -0.491, "formation_energy_eV_per_atom": -2.339, "net_spin_moment_μB_per_atom": 0.35, "mean_sizes_of_spin_moments_in_atomic_spheres_μB": {"Ru": 1.11, "V": 0.75, "O": 0.13}, "density_g_per_cm3": 6.22, "volume_Å3_per_atom": 11.98, "volume_above_vegards_law_percent": -0.2, "mean_nearest_neighbour_distances_Å": {"V–O": 1.94, "Ru–O": 1.98}}, "ground_state": {"method": "r²SCAN+U", "program": "dft", "energy_above_hull_meV_per_atom": 41}, "notes_on_the_results": {"notes": ["By a learned potential, SrVO3 would distort in this structure and gain 10 meV per atom. Its energy and volume leave that out, while the alloy's cell was free to distort, so the mixing energy may be too low, and the departure from Vegard's law may be the distortion's.", "By a learned potential, SrRuO3 would distort in this structure and gain 40 meV per atom. Its energy and volume leave that out, while the alloy's cell was free to distort, so the mixing energy may be too low, and the departure from Vegard's law may be the distortion's.", "Among measured and predicted phases the hull is of SrRuO3 (Pnma), Sr3V2O8 (R-3m), RuO2 (P4_2/mnm) and Ru, and lies 59 meV per atom below the end members in this structure, from which the mixing energy is taken.", "The mixing energy takes the end members on the cell's own k-points, and would be −18.3 meV per atom with them on their usual meshes. In our tests on small cells of metals, the k-points left errors of up to 4 meV per atom in the mixing energy.", "The cell's spins were started in the ferromagnetic order that was found for SrRuO3, but any on V as they lie in SrVO3, with its ions' orbitals filled as in the end members. No other start was tried, so a lower state may exist, and a real alloy's spins may be disordered. The mixing energy is taken from each end member's own lowest state, which for SrVO3 is ferromagnetic.", "The cell comes out as a metal with its U, which suits insulators: a U favours moments, and an order of charges or orbitals that would open a gap can be missed.", "A U can give moments to a compound with one d electron that really has none, as it does the metal SrVO₃, and VO₂, whose ions really pair. An end member here has similarly small moments, so the alloy's values may share that doubt.", "The structure is the supercell's average, in SrVO3's symmetry, and the atoms lie up to 0.34 Å from its sites. A learned potential took the relaxation's first steps, and DFT finished it."]}, "run_times": {"this_property": ["r²SCAN+U single point, 17 runs: from 3 s (5 atoms, 500 k-points, light settings) to 40 s (10 atoms, 810 k-points, spin-polarised) on 4 vCPUs, summing to 2.8 min.", "r²SCAN+U single point, 2 runs (20 atoms, spin-polarised): 10 s (256 k-points, light settings) and 18 s (512 k-points) on 16 vCPUs (AMD EPYC).", "r²SCAN+U search for the lowest filling of the orbitals, 3 runs (spin-polarised, light settings): from 1 s (5 atoms, 54 k-points) to 7.2 min (10 atoms, 32 k-points) on 4 vCPUs (Intel Xeon), summing to 7.5 min.", "r²SCAN+U relaxation, 2 runs (spin-polarised, 5 steps): 9 s (5 atoms, 686 k-points) and 21 s (10 atoms, 384 k-points) on 4 vCPUs (Intel Xeon 6975P-C).", "r²SCAN+U relaxation, 2 runs (spin-polarised): 29 s (10 atoms, 384 k-points, 5 steps) and 33 s (20 atoms, 512 k-points, 6 steps) on 16 vCPUs.", "r²SCAN+U single point, 5 runs (spin-polarised): from 4 s (5 atoms, 500 k-points, light settings) to 33 s (10 atoms, 72 k-points) on 4 vCPUs (Intel Xeon), summing to 92 s.", "r²SCAN+U relaxation (20 atoms, 196 k-points, spin-polarised, 6 steps): 50 s on 16 vCPUs (AMD EPYC).", "r²SCAN+U single point with band energies, 2 runs (5 atoms, 2,048 k-points, spin-polarised): 7 s (bands at 4 k-points) and 15 s (bands at 140 k-points) on 4 vCPUs (Intel Xeon).", "The learned potential PET-MAD, first guess at the structure, which DFT may not use (5 atoms): 11 s on 4 vCPUs (AMD EPYC).", "r²SCAN single point, 11 runs: from 4 s (5 atoms, 500 k-points, light settings) to 10 s (10 atoms, 250 k-points, spin-polarised, light settings) on 4 vCPUs (AMD EPYC), summing to 79 s.", "r²SCAN single point, 3 runs (spin-polarised): from 11 s (10 atoms, 810 k-points) to 20 s (20 atoms, 512 k-points) on 16 vCPUs (AMD EPYC), summing to 43 s.", "r²SCAN relaxation (5 atoms, 686 k-points, spin-polarised, 4 steps): 10 s on 4 vCPUs (AMD EPYC).", "r²SCAN relaxation, 4 runs (spin-polarised): from 9 s (10 atoms, 294 k-points, 5 steps) to 30 s (20 atoms, 512 k-points, 4 steps) on 16 vCPUs (AMD EPYC), summing to 74 s.", "r²SCAN single point with band energies (5 atoms, 2,048 k-points, bands at 140 k-points, spin-polarised): 15 s on 4 vCPUs (AMD EPYC).", "The learned potential PET-OMat, relaxations of the shaken end members, with the choice of their supercell (80 atoms): 39 s on 4 vCPUs (Intel Xeon).", "icet and the learned potential PET-OMat, search for a special quasirandom structure, and its relaxation to start DFT from (80 atoms): 34 s on 4 vCPUs (Intel Xeon).", "r²SCAN+U relaxation, unconverged, 2 runs (80 atoms, 60 k-points, spin-polarised, 6 steps): 27 to 31 min each on 16 vCPUs (AMD EPYC).", "r²SCAN+U relaxation (80 atoms, 60 k-points, spin-polarised, 5 steps): 14 min on 16 vCPUs (AMD EPYC).", "r²SCAN+U single point (80 atoms, 5×5×5 k-mesh, spin-polarised): 21 min on 16 vCPUs (AMD EPYC).", "r²SCAN+U single point (5 atoms, 2,000 k-points, spin-polarised): 7 s on 4 vCPUs (AMD EPYC).", "Together these used 27 vCPU-hours.", "Its runs, timed or not, include those on its pure end members."]}}